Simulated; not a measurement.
{"formula": "SiP", "space_group": "Cmc2_1", "property": "relaxed structure and ground state", "method": {"name": "PBE", "program": "dft", "in_general": "The crystal is relaxed with density functional theory in a plane-wave PAW code, using PBE, a GGA functional, with spin. DFT starts from a learned potential's guess (PET-MAD or PET-OMat) where that lies near the starting structure, and from the starting structure too where the guess goes far. A few collinear magnetic orders are tried wherever a moment survives, and the relaxation keeps the starting symmetry unless such an order lowers it. All this is at 0 K, for perfectly ordered crystals, without zero-point energy, spin–orbit coupling, a Hubbard U or long-range dispersion forces."}, "values": {"volume_Å3_per_atom": 24.07, "density_g_per_cm3": 2.04, "formation_energy_eV_per_atom": -0.173, "band_gap_eV": 1.75, "least_direct_gap_eV": 1.8, "magnetic_order": "none"}, "structure": {"cell": {"a": 3.533, "b": 20.569, "c": 15.898}, "sites": [["Si", "4a", 0, 0.0601, 0], ["Si", "4a", 0, 0.1715, 0.0367], ["Si", "4a", 0, 0.2014, 0.5993], ["Si", "4a", 0, 0.2044, 0.4513], ["Si", "4a", 0, 0.433, 0.9375], ["Si", "4a", 0, 0.4359, 0.0854], ["P", "4a", 0, -0.0002, 0.6227], ["P", "4a", 0, 0.1135, 0.3695], ["P", "4a", 0, 0.2314, 0.914], ["P", "4a", 0, 0.3102, 0.6254], ["P", "4a", 0, 0.3451, 0.1673], ["P", "4a", 0, 0.4583, 0.4113]], "relaxed_in": "PBE", "starting_structure": "a measured one from the Crystallography Open Database", "before_relaxation": {"space_group": "Cmc2_1", "cell": {"a": 3.526, "b": 20.563, "c": 13.666}, "sites": [["Si", "4a", 0, 0.06, 0], ["Si", "4a", 0, 0.1707, 0.0422], ["Si", "4a", 0, 0.2019, 0.6147], ["Si", "4a", 0, 0.2048, 0.443], ["Si", "4a", 0, 0.4326, 0.9279], ["Si", "4a", 0, 0.4358, 0.0994], ["P", "4a", 0, 0.0003, 0.6423], ["P", "4a", 0, 0.1138, 0.3497], ["P", "4a", 0, 0.231, 0.9001], ["P", "4a", 0, 0.3104, 0.6447], ["P", "4a", 0, 0.3445, 0.1928], ["P", "4a", 0, 0.4588, 0.3975]]}}, "measured": ["Measured at an unlisted temperature: a = 3.526 Å, b = 20.563 Å and c = 13.666 Å (Li et al., CrystEngComm, 2017; COD 7229436). The relaxed volume is 16.6% larger. In the measured cell, the relaxed fractional coordinates put the farthest atom 0.31 Å from its measured place."], "notes_on_the_results": {"notes": ["Relaxed SiP: space group Cmc2_1, 24 atoms in the primitive cell, 24.07 Å³ per atom, 2.04 g/cm³", "Neighbours: Si1, Si2, Si3, Si4, Si5 and Si6 have 3 P at 2.27 to 2.31 Å and 1 Si at 2.35 to 2.36 Å [SiP₃, with angles of 101, 109 and 116°]. P1, P2, P3, P4, P5 and P6 have 3 Si at 2.27 to 2.31 Å.", "The strongest bonds, judged by their lengths, form layers, and the shortest contact between those is P–P at 4.53 Å.", "Formation energy: −0.173 eV per atom, from Si (space group Fd-3m) and black P (space group Cmce; measured enthalpies usually start from red P or else from white P, which lies higher).", "Magnetism: no moments survive from a start with parallel spins.", "Band gap (PBE): 1.75 eV, indirect, from a point near k = (0.09, 0.22, 0) to Γ. At their nearest, the two edges' k-points lie 0.17 Å⁻¹ apart. The least direct gap is 1.80 eV, at Γ. Here k is in the reciprocal axes of the conventional cell."]}, "run_times": {"this_calculation": ["PBE single point (24 atoms, 20 k-points, spin-polarised): 46 s on 4 vCPUs (Intel Xeon).", "PBE relaxation, 2 runs (24 atoms, 20 k-points): 14 s (2 steps) and 2.6 min (13 steps) on 4 vCPUs.", "PBE relaxation (24 atoms, 96 k-points, 2 steps): 21 s on 16 vCPUs (Intel Xeon).", "PBE single point with band energies, 2 runs (24 atoms, 20 k-points): 12 s (bands at 33 k-points) and 25 s (bands at 67 k-points) on 16 vCPUs (AMD EPYC).", "Together these used 30 vCPU-minutes."]}}